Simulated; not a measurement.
{"formula": "CuNi3Pd2Te8", "space_group": "R3m", "property": "orbital make-up of the electronic states", "method": {"name": "r²SCAN, with Löwdin's projections of the states", "program": "our DFT code", "known_error": "In our tests on 61 crystals, our DFT code and VASP agreed within 0.05 eV on a centre and 1 point on a share nine times in ten, but another choice of orbitals often changes a share by 10 to 60% of itself, and typically moves a centre by 0.1 eV, or by 0.3 for an early metal's d and 0.7 for a metal's p."}, "notes": ["Our DFT code projects the states on free atoms' orbitals, made orthogonal by Löwdin's method, and our own script averages over energy, so counts and shares are approximate.", "A shell's centre is the mean energy of the middle 80% of its filled states, over all its element's atoms, and its marks are the means around their 10% and 90% points. Its count includes its share of the bonds, so a formally empty shell has one too.", "Energies are from the Fermi level, and states are counted down to −12 eV, or −17 for Te 5s and Te 5p. A shell may have gaps between its marks, so its centre is a mean and needn't be a level. Weight in a distant band can pull a mark far out, and the centre too.", "Densities of states are of both spins, and are converged to about 5%, except beside narrow peaks and in dips. Those at the Fermi level are averaged over about 0.1 eV, so beside a steep edge they take in its tail.", "The rest of the states lies in shells that aren't named, such as most elements' outer s, or in no orbital, as between the atoms. Most metals' empty p shells aren't projected on, so their neighbours' counts and shares take in part of that weight.", "These states are calculated without spin–orbit coupling, which would split Te 5p."], "caution": "The crystal's structure or ground state is in some doubt; see the notes after the results.", "structure": {"cell": {"a": 7.691, "c": 19.213}, "sites": [["Cu", "3a", 0, 0, 0], ["Ni", "9b", 0.1666, 0.8334, 0.2064], ["Pd", "3a", 0, 0, 0.373], ["Pd", "3a", 0, 0, 0.7456], ["Te", "3a", 0, 0, 0.1337], ["Te", "3a", 0, 0, 0.6096], ["Te", "9b", 0.1523, 0.8477, 0.4639], ["Te", "9b", 0.1778, 0.8222, 0.9496]], "relaxed_in": "r²SCAN", "starting_structure": "a calculated one from the Alexandria database"}, "values": {"filled_shells": {"Cu 3d": {"electrons_per_atom": 9.7, "centre_eV": -3.03, "lower_mark_eV": -4.1, "upper_mark_eV": -2.0}, "Ni 3d": {"electrons_per_atom": 8.8, "centre_eV": -2.54, "lower_mark_eV": -4.0, "upper_mark_eV": -1.5}, "Pd 4d": {"electrons_per_atom": 9.2, "centre_eV": -3.58, "lower_mark_eV": -5.4, "upper_mark_eV": -1.8}, "Te 5s": {"electrons_per_atom": 1.9, "centre_eV": -11.92, "lower_mark_eV": -13.1, "upper_mark_eV": -7.7}, "Te 5p": {"electrons_per_atom": 4.3, "centre_eV": -3.65, "lower_mark_eV": -5.9, "upper_mark_eV": -1.0}}, "states_at_the_fermi_level_per_eV_per_atom": 0.56, "mean_states_per_eV_per_atom_in_ranges_from_the_fermi_level": {"−1.5 to 0 eV": 0.45, "−0.3 to 0 eV": 0.53, "0 to 0.3 eV": 0.61, "0 to 1.5 eV": 0.62}, "shares_at_the_fermi_level_percent": {"Te 5p": 54, "Ni 3d": 26, "Pd 4d": 8, "Te 5s": 4, "Cu 3d": 2, "the rest": 6}, "states_at_the_fermi_level_per_eV_per_atom_of_its_element": {"Cu 3d": 0.17, "Ni 3d": 0.69, "Pd 4d": 0.31, "Te 5s": 0.04, "Te 5p": 0.54}}, "ground_state": {"method": "r²SCAN", "program": "our DFT code", "energy_above_hull_meV_per_atom": 12, "magnetic_order": "ferrimagnetic", "kind_of_order_is_decided_in_this_method": false}, "notes_on_the_results": {"notes": ["Within 1.5 eV of the Fermi level the density of states, per eV and atom and averaged over about 0.1 eV, is highest (0.75) at the lower end of that range. Within 1.5 eV of the Fermi level it is lowest (0.29) at −0.85 eV.", "The remaining notes are on the crystal's structure and ground state.", "The magnetic order is undecided, since the lowest states are too close to rank with confidence. DFT often gives a metal weak moments that the real one lacks, so this one's may not be real."]}, "run_times": {"this_property": ["Our DFT code, r²SCAN single point with density of states, 2 runs (14 atoms, 11×11×11 k-mesh for the density of states, spin-polarised): 8.8 min (6×6×6 k-mesh) and 20 min (9×9×9 k-mesh) on 16 vCPUs (AMD EPYC)."]}}